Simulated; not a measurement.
{"material": "Ni on α-Ga₂O₃(0001)", "family": "contacts to zinc oxide and gallium oxide", "design": {"semiconductor": "alpha-Ga2O3", "face": "(0001)", "contact": "Ni"}, "name": "Ni on α-Ga₂O₃(0001)", "semiconductor": "alpha-Ga2O3", "semiconductor_face": "(0001)", "contact": "Ni", "contact_structure": "fcc", "contact_space_group": "Fm-3m", "spin": "collinear, started from parallel moments", "terminating_element": null, "segregated_element": null, "method": "Periodic cells of alternating semiconductor and contact, each with two interfaces and its own orientation of the contact, which takes the strain. The learned potential PET-MAD chose each cell's endings and arrangement. Our DFT code then relaxed all but the semiconductor's middle in r²SCAN (PAW, 480 eV). A barrier joins r²SCAN's Fermi level to the bulk's HSE06 band edges through the electrostatic potential in that middle, with spin–orbit coupling in the valence edge. It and the interface energy are means of the cell's two interfaces. The interface energy is against the bulk semiconductor and the strained contact, whose strain energy is r²SCAN's, at the chemical potentials given, which are in the middle of any range that is left free, and against the pure element for any added atoms. What any stress in that crystal adds to their difference is taken out. The comparison with measurements doesn't test that strain energy. The interface energy with no reservoir has each cell at the potentials that favour it least, of those that the two crystals allow. A relaxation has settled once its forces are under 0.12 eV/Å and the next step promises under 0.03 eV, or once they are under 0.35 eV/Å and two steps have gained under 0.03 eV.", "check_against_measurements": {"summary": "This method failed its comparison with measurements on such contacts. Against published electron barriers of 28 contacts on ZnO and β-Ga₂O₃, it was 0.57 eV off (root mean square), and 0.28 eV too low on average. The difference between two contacts was 0.75 eV off, which is worse than the 0.25 eV of predicting none, as it makes barriers vary with the metal far more than measured ones do. Compounds and interface energies are unchecked. That comparison came before the search was made to favour stoichiometric faces, and a rerun of most of its cases was still worse than predicting none. The calculated gaps of ZnO and β-Ga₂O₃ are only 2.50 and 4.19 eV, against a measured 3.35 (as quoted in Allen's thesis, University of Canterbury, 2008) and 4.88 (as quoted by Mock et al., Physical Review B 96, 245205, 2017), so hole barriers are probably too low. So these values are this method's, and aren't known to be a real contact's.", "properties": {}}, "notes": ["every interface is clean and at 0 K; the search lets the outer 3 to 4 Å of each crystal mix, which for a reactive metal can take up most or all of the contact, as that may be only 11 Å thick", "the search is short and can miss the lowest arrangement, and the barriers have no image lowering or band bending", "the k-mesh is shifted to leave out the zone's centre, so states at a band's very edge aren't sampled; a negative barrier means that the Fermi level lies in the band, and its size is rough", "VASP supplied the band edges' small steps from the k-mesh to the true extrema, and the spin–orbit shift", "in choosing the cells, any more or less O than a stoichiometric face has was priced at whichever end of the semiconductor's range of chemical potentials favours it least"], "electron_barrier_eV": 1.41, "hole_barrier_eV": 3.21, "hse06_band_gap_eV": 4.62, "interface_energy_J_per_m2": 2.07, "interface_energy_with_no_reservoir_J_per_m2": 2.07, "values_are": "means over the cells", "cells_without_a_result": 0, "barrier_standard_error_eV": 0.16, "barrier_standard_error_is": "from the difference between a cell's two interfaces", "chemical_potentials_against_the_elements_eV": {"Ga": -2.59, "O": -1.72, "Ni": 0.0}, "cells": [{"contact_face": "(111)", "contact_strains_percent": [1.3, 1.3], "area_angstrom2": 43.0, "formula": "Ga44Ni52O66", "electron_barrier_eV": 1.31, "hole_barrier_eV": 3.31, "interface_energy_J_per_m2": 2.1, "k_mesh": [6, 4, 1], "largest_force_eV_per_angstrom": 0.111, "relaxation_settled": true, "thickest_mixed_layer_angstrom": 0.0, "contact_atoms": 52, "contact_atoms_over_3.6_angstrom_from_the_semiconductors": 28, "structure_from_the_learned_potential": {"lattice_angstrom": [[4.984, 0.0, 0.0], [0.0, 8.633, 0.0], [-0.006, -4.312, 37.889]], "species": ["Ni", "Ni", "Ni", "Ni", "Ni", "Ni", "Ni", "Ni", "Ni", "Ni", "Ni", "Ni", "Ni", "Ni", "Ga", "Ga", "O", "O", "O", "O", "O", "O", "Ga", "Ga", "Ga", "Ga", "O", "O", "O", "O", "O", "O", "Ga", "Ga", "Ga", "Ga", "O", "O", "O", "O", "O", "O", "Ga", "Ga", "Ga", "Ga", "O", "O", "O", "O", "O", "O", "Ga", "Ga", "Ga", "Ga", "O", "O", "O", "O", "O", "O", "Ga", "Ga", "Ga", "Ga", "O", "O", "O", "O", "O", "O", "Ga", "Ga", "Ga", "Ga", "O", "O", "O", "O", "O", "O", "Ga", "Ga", "Ga", "Ga", "O", "O", "O", "O", "O", "O", "Ga", "Ga", "Ga", "Ga", "O", "O", "O", "O", "O", "O", "Ga", "Ga", "Ga", "Ga", "O", "O", "O", "O", "O", "O", "Ga", "Ga", "Ga", "Ga", "O", "O", "O", "O", "O", "O", "Ga", "Ga", "Ni", "Ni", "Ni", "Ni", "Ni", "Ni", "Ni", "Ni", "Ni", "Ni", "Ni", "Ni", "Ni", "Ni", "Ni", "Ni", "Ni", "Ni", "Ni", "Ni", "Ni", "Ni", "Ni", "Ni", "Ni", "Ni", "Ni", "Ni", "Ni", "Ni", "Ni", "Ni", "Ni", "Ni", "Ni", "Ni", "Ni", "Ni"], "cartesian_positions_angstrom": [[2.498, 1.435, -15.013], [0.006, 5.752, -15.013], [3.758, 3.646, -14.992], [1.266, 7.963, -14.992], [3.784, 7.872, -14.992], [4.938, 1.42, -14.994], [1.292, 3.555, -14.992], [2.446, 5.736, -14.994], [2.65, -0.002, -13.074], [0.158, 4.314, -13.074], [1.178, 2.019, -13.075], [3.664, 2.284, -13.075], [3.67, 6.336, -13.075], [1.172, 6.601, -13.075], [2.493, 4.315, -12.104], [4.985, -0.001, -12.104], [0.826, 1.517, -11.232], [3.396, 2.841, -11.233], [3.32, 5.833, -11.232], [0.904, 7.158, -11.232], [3.26, 8.585, -11.229], [0.768, 4.268, -11.229], [2.493, 1.437, -10.263], [0.002, 5.753, -10.264], [4.985, 2.876, -9.935], [2.494, 7.192, -9.936], [4.031, 1.457, -8.991], [4.201, 7.074, -8.989], [1.539, 5.774, -8.99], [1.742, 0.095, -8.989], [4.234, 4.414, -8.988], [1.708, 2.759, -8.989], [0.0, -0.002, -8.152], [2.493, 4.316, -8.151], [2.492, 1.438, -7.508], [0.001, 5.755, -7.507], [3.476, -0.003, -6.739], [0.983, 4.313, -6.738], [0.758, 7.326, -6.74], [0.754, 1.306, -6.738], [3.249, 3.009, -6.739], [3.247, 5.624, -6.737], [0.0, 2.876, -5.899], [2.493, 7.194, -5.899], [4.984, -0.001, -5.298], [2.493, 4.316, -5.298], [1.739, 8.506, -4.496], [4.225, 1.568, -4.495], [1.514, 2.874, -4.496], [4.232, 4.189, -4.497], [1.733, 5.885, -4.495], [4.006, 7.191, -4.496], [2.492, 1.439, -3.657], [0.0, 5.755, -3.657], [0.0, 2.878, -3.064], [2.492, 7.194, -3.064], [0.757, 4.445, -2.24], [3.249, 2.75, -2.24], [0.979, 1.439, -2.24], [3.249, 0.128, -2.24], [0.757, 7.066, -2.24], [3.471, 5.755, -2.24], [2.492, 4.316, -1.417], [0.0, 0.0, -1.417], [2.492, 1.439, -0.823], [0.0, 5.755, -0.823], [4.228, 1.311, 0.0], [1.736, 3.006, 0.0], [4.005, 4.316, 0.0], [1.736, 5.627, 0.0], [4.228, 7.322, 0.0], [1.513, 8.633, 0.0], [0.0, 2.878, 0.823], [2.492, 7.194, 0.823], [2.492, 4.316, 1.417], [4.984, 8.633, 1.417], [3.249, 5.884, 2.24], [0.757, 4.188, 2.24], [3.471, 2.878, 2.24], [0.757, 1.567, 2.24], [3.249, 8.505, 2.24], [0.979, 7.194, 2.24], [0.0, 5.755, 3.064], [2.492, 1.439, 3.064], [0.0, 2.878, 3.657], [2.492, 7.194, 3.657], [1.733, 2.748, 4.496], [4.231, 4.444, 4.497], [1.514, 5.758, 4.496], [4.225, 7.064, 4.497], [1.739, 0.127, 4.497], [4.006, 1.442, 4.496], [2.492, 4.316, 5.299], [4.984, 8.634, 5.299], [0.0, 5.756, 5.9], [2.492, 1.44, 5.899], [0.754, 7.326, 6.738], [3.247, 3.009, 6.739], [3.475, 8.635, 6.739], [0.984, 4.319, 6.739], [0.758, 1.306, 6.741], [3.249, 5.624, 6.74], [2.492, 7.195, 7.509], [4.985, 2.879, 7.509], [4.984, 8.634, 8.152], [2.493, 4.317, 8.151], [1.742, 8.536, 8.989], [1.708, 5.874, 8.991], [4.199, 1.558, 8.99], [4.234, 4.218, 8.99], [4.03, 7.175, 8.991], [1.54, 2.858, 8.99], [0.001, 5.756, 9.935], [2.494, 1.44, 9.936], [2.493, 7.195, 10.265], [4.986, 2.878, 10.265], [3.398, 5.79, 11.231], [0.768, 4.362, 11.231], [3.26, 0.045, 11.231], [0.906, 1.473, 11.231], [0.825, 7.116, 11.235], [3.318, 2.799, 11.234], [2.493, 4.318, 12.106], [4.985, 0.002, 12.106], [3.661, 6.338, 13.072], [1.169, 2.021, 13.072], [1.176, 6.61, 13.072], [3.668, 2.294, 13.072], [2.651, 8.628, 13.073], [0.159, 4.312, 13.073], [1.29, 5.071, 14.992], [1.263, 0.663, 14.992], [3.782, 0.755, 14.992], [3.755, 4.979, 14.992], [2.442, 2.89, 14.993], [4.934, 7.206, 14.993], [2.495, 7.191, 15.011], [0.003, 2.875, 15.011], [0.01, 1.437, 16.973], [2.494, 1.437, 16.963], [1.243, 3.604, 16.97], [0.002, 5.754, 16.963], [3.734, 3.589, 16.97], [2.502, 5.754, 16.973], [1.242, 7.906, 16.97], [3.735, 7.921, 16.97], [1.25, 2.158, 18.944], [3.736, 2.158, 18.944], [2.492, 4.314, 18.943], [1.244, 6.474, 18.944], [-0.0, 4.318, 18.944], [3.742, 6.474, 18.944], [2.492, 8.634, 18.944], [0.0, 8.631, 18.943], [2.492, 2.878, 20.924], [0.01, 2.879, 20.915], [3.734, 5.028, 20.917], [2.502, 7.196, 20.915], [1.241, 5.043, 20.917], [0.0, 7.194, 20.924], [3.733, 0.727, 20.917], [1.242, 0.712, 20.917]]}, "structure_relaxed_in_r2scan": {"lattice_angstrom": [[4.984, 0.0, 0.0], [0.0, 8.633, 0.0], [-0.003, -4.303, 38.003]], "species": ["Ni", "Ni", "Ni", "Ni", "Ni", "Ni", "Ni", "Ni", "Ni", "Ni", "Ni", "Ni", "Ni", "Ni", "Ga", "Ga", "O", "O", "O", "O", "O", "O", "Ga", "Ga", "Ga", "Ga", "O", "O", "O", "O", "O", "O", "Ga", "Ga", "Ga", "Ga", "O", "O", "O", "O", "O", "O", "Ga", "Ga", "Ga", "Ga", "O", "O", "O", "O", "O", "O", "Ga", "Ga", "Ga", "Ga", "O", "O", "O", "O", "O", "O", "Ga", "Ga", "Ga", "Ga", "O", "O", "O", "O", "O", "O", "Ga", "Ga", "Ga", "Ga", "O", "O", "O", "O", "O", "O", "Ga", "Ga", "Ga", "Ga", "O", "O", "O", "O", "O", "O", "Ga", "Ga", "Ga", "Ga", "O", "O", "O", "O", "O", "O", "Ga", "Ga", "Ga", "Ga", "O", "O", "O", "O", "O", "O", "Ga", "Ga", "Ga", "Ga", "O", "O", "O", "O", "O", "O", "Ga", "Ga", "Ni", "Ni", "Ni", "Ni", "Ni", "Ni", "Ni", "Ni", "Ni", "Ni", "Ni", "Ni", "Ni", "Ni", "Ni", "Ni", "Ni", "Ni", "Ni", "Ni", "Ni", "Ni", "Ni", "Ni", "Ni", "Ni", "Ni", "Ni", "Ni", "Ni", "Ni", "Ni", "Ni", "Ni", "Ni", "Ni", "Ni", "Ni"], "cartesian_positions_angstrom": [[2.493, 1.428, -15.037], [0.001, 5.744, -15.037], [3.75, 3.629, -15.02], [1.258, 7.946, -15.02], [3.775, 7.877, -15.018], [4.945, 1.411, -15.018], [1.282, 3.56, -15.018], [2.453, 5.728, -15.018], [2.638, 0.003, -13.104], [0.146, 4.319, -13.104], [1.176, 2.027, -13.1], [3.659, 2.278, -13.1], [3.668, 6.344, -13.1], [1.167, 6.594, -13.1], [2.493, 4.318, -12.07], [4.985, 0.001, -12.07], [0.829, 1.526, -11.199], [3.4, 2.836, -11.203], [3.322, 5.842, -11.199], [0.908, 7.153, -11.203], [3.25, 8.587, -11.203], [0.758, 4.27, -11.203], [2.493, 1.438, -10.252], [0.002, 5.755, -10.253], [4.986, 2.878, -9.94], [2.494, 7.194, -9.94], [4.029, 1.462, -8.961], [4.198, 7.072, -8.96], [1.537, 5.779, -8.961], [1.746, 0.096, -8.96], [4.238, 4.414, -8.959], [1.706, 2.758, -8.96], [0.001, -0.0, -8.155], [2.494, 4.317, -8.153], [2.493, 1.438, -7.511], [0.002, 5.756, -7.51], [3.476, 0.002, -6.717], [0.983, 4.318, -6.716], [0.754, 7.326, -6.718], [0.758, 1.304, -6.717], [3.245, 3.008, -6.717], [3.251, 5.622, -6.717], [0.001, 2.876, -5.903], [2.493, 7.194, -5.902], [4.984, -0.0, -5.302], [2.493, 4.316, -5.302], [1.737, 8.504, -4.481], [4.228, 1.568, -4.48], [1.513, 2.878, -4.481], [4.23, 4.188, -4.482], [1.736, 5.884, -4.48], [4.005, 7.194, -4.48], [2.492, 1.439, -3.657], [0.0, 5.755, -3.657], [0.0, 2.878, -3.064], [2.492, 7.194, -3.064], [0.757, 4.445, -2.24], [3.249, 2.75, -2.24], [0.979, 1.439, -2.24], [3.249, 0.128, -2.24], [0.757, 7.066, -2.24], [3.471, 5.755, -2.24], [2.492, 4.316, -1.417], [0.0, 0.0, -1.417], [2.492, 1.439, -0.823], [0.0, 5.755, -0.823], [4.228, 1.311, 0.0], [1.736, 3.006, 0.0], [4.005, 4.316, 0.0], [1.736, 5.627, 0.0], [4.228, 7.322, 0.0], [1.513, 8.633, 0.0], [0.0, 2.878, 0.823], [2.492, 7.194, 0.823], [2.492, 4.316, 1.417], [4.984, 8.633, 1.417], [3.249, 5.884, 2.24], [0.757, 4.188, 2.24], [3.471, 2.878, 2.24], [0.757, 1.567, 2.24], [3.249, 8.505, 2.24], [0.979, 7.194, 2.24], [0.0, 5.755, 3.064], [2.492, 1.439, 3.064], [0.0, 2.878, 3.657], [2.492, 7.194, 3.657], [1.736, 2.748, 4.48], [4.229, 4.446, 4.48], [1.513, 5.755, 4.48], [4.228, 7.064, 4.481], [1.737, 0.129, 4.48], [4.005, 1.439, 4.479], [2.493, 4.315, 5.301], [4.984, 8.633, 5.301], [0.001, 5.754, 5.902], [2.493, 1.438, 5.902], [0.757, 7.327, 6.716], [3.249, 3.01, 6.717], [3.476, 8.629, 6.716], [0.985, 4.313, 6.716], [0.754, 1.307, 6.717], [3.244, 5.624, 6.715], [2.492, 7.193, 7.509], [4.985, 2.877, 7.509], [4.985, 8.632, 8.153], [2.494, 4.315, 8.153], [1.746, 8.536, 8.957], [1.705, 5.874, 8.958], [4.197, 1.559, 8.957], [4.238, 4.218, 8.958], [4.028, 7.169, 8.958], [1.537, 2.852, 8.958], [0.001, 5.754, 9.937], [2.494, 1.438, 9.938], [2.492, 7.193, 10.25], [4.986, 2.876, 10.25], [3.4, 5.795, 11.199], [0.758, 4.361, 11.201], [3.25, 0.044, 11.201], [0.908, 1.478, 11.2], [0.828, 7.106, 11.197], [3.321, 2.79, 11.197], [2.493, 4.314, 12.07], [4.985, -0.002, 12.07], [3.658, 6.351, 13.095], [1.166, 2.034, 13.095], [1.176, 6.6, 13.095], [3.668, 2.284, 13.095], [2.635, 8.626, 13.1], [0.143, 4.309, 13.1], [1.281, 5.066, 15.011], [1.255, 0.68, 15.012], [3.773, 0.75, 15.011], [3.747, 4.997, 15.012], [2.45, 2.899, 15.011], [4.942, 7.215, 15.011], [2.491, 7.199, 15.031], [-0.001, 2.882, 15.031], [0.007, 1.442, 17.011], [2.494, 1.444, 16.994], [1.243, 3.609, 17.009], [0.002, 5.76, 16.994], [3.732, 3.598, 17.009], [2.5, 5.759, 17.011], [1.24, 7.915, 17.009], [3.736, 7.925, 17.009], [1.253, 2.161, 18.997], [3.735, 2.161, 18.997], [2.49, 4.316, 18.999], [1.243, 6.478, 18.997], [-0.002, 4.323, 18.994], [3.746, 6.478, 18.997], [2.49, 8.64, 18.994], [-0.002, 8.632, 18.999], [2.494, 2.879, 20.999], [0.007, 2.881, 20.983], [3.735, 5.031, 20.985], [2.499, 7.197, 20.983], [1.24, 5.041, 20.985], [0.002, 7.195, 20.999], [3.732, 0.725, 20.985], [1.243, 0.715, 20.985]]}}, {"contact_face": "(111)", "contact_strains_percent": [1.3, 1.3], "area_angstrom2": 43.0, "formula": "Ga44Ni53O66", "electron_barrier_eV": 1.19, "hole_barrier_eV": 3.44, "interface_energy_J_per_m2": 2.17, "rough_electron_barriers_at_the_semiconductors_upper_and_lower_faces_from_the_field_in_its_middle_eV": [1.39, 0.99], "k_mesh": [6, 4, 1], "largest_force_eV_per_angstrom": 0.087, "relaxation_settled": true, "thickest_mixed_layer_angstrom": 0.0, "contact_atoms": 53, "contact_atoms_over_3.6_angstrom_from_the_semiconductors": 31, "structure_from_the_learned_potential": {"lattice_angstrom": [[4.984, 0.0, 0.0], [0.0, 8.633, 0.0], [-1.237, 2.156, 38.133]], "species": ["Ni", "Ni", "Ni", "Ni", "Ni", "Ni", "Ni", "Ni", "Ni", "Ni", "Ni", "Ni", "Ni", "Ni", "Ni", "Ga", "Ga", "O", "O", "O", "O", "O", "O", "Ga", "Ga", "Ga", "Ga", "O", "O", "O", "O", "O", "O", "Ga", "Ga", "Ga", "Ga", "O", "O", "O", "O", "O", "O", "Ga", "Ga", "Ga", "Ga", "O", "O", "O", "O", "O", "O", "Ga", "Ga", "Ga", "Ga", "O", "O", "O", "O", "O", "O", "Ga", "Ga", "Ga", "Ga", "O", "O", "O", "O", "O", "O", "Ga", "Ga", "Ga", "Ga", "O", "O", "O", "O", "O", "O", "Ga", "Ga", "Ga", "Ga", "O", "O", "O", "O", "O", "O", "Ga", "Ga", "Ga", "Ga", "O", "O", "O", "O", "O", "O", "Ga", "Ga", "Ga", "Ga", "O", "O", "O", "O", "O", "O", "Ga", "Ga", "Ga", "Ga", "O", "O", "O", "O", "O", "O", "Ga", "Ga", "Ni", "Ni", "Ni", "Ni", "Ni", "Ni", "Ni", "Ni", "Ni", "Ni", "Ni", "Ni", "Ni", "Ni", "Ni", "Ni", "Ni", "Ni", "Ni", "Ni", "Ni", "Ni", "Ni", "Ni", "Ni", "Ni", "Ni", "Ni", "Ni", "Ni", "Ni", "Ni", "Ni", "Ni", "Ni", "Ni", "Ni", "Ni"], "cartesian_positions_angstrom": [[1.314, 0.778, -15.361], [4.94, 7.051, -15.341], [3.673, 0.836, -15.345], [2.485, 7.215, -15.199], [4.985, 2.878, -15.191], [1.288, 5.048, -15.162], [2.446, 2.929, -15.154], [3.749, 4.964, -15.144], [4.976, 8.606, -13.737], [2.602, 0.006, -13.233], [1.185, 6.589, -13.209], [1.17, 2.022, -13.207], [3.672, 6.37, -13.216], [3.688, 2.277, -13.213], [0.193, 4.283, -13.193], [2.52, 4.324, -12.182], [4.967, 8.622, -11.551], [3.416, 2.83, -11.314], [3.349, 5.85, -11.314], [0.784, 4.262, -11.299], [0.854, 1.592, -11.219], [0.954, 7.083, -11.209], [3.145, 8.587, -11.218], [4.979, 5.702, -10.309], [2.507, 1.492, -10.263], [0.013, 2.901, -9.975], [2.485, 7.173, -9.919], [4.209, 7.085, -9.029], [4.234, 4.41, -9.018], [4.051, 1.457, -9.028], [1.535, 5.752, -8.987], [1.717, 2.772, -8.988], [1.718, 0.106, -8.99], [2.503, 4.314, -8.146], [4.977, 0.002, -8.123], [0.017, 5.754, -7.528], [2.475, 1.439, -7.514], [3.258, 5.626, -6.756], [3.47, 0.001, -6.752], [3.252, 3.005, -6.75], [0.755, 7.325, -6.741], [0.984, 4.313, -6.739], [0.746, 1.31, -6.732], [-0.004, 2.882, -5.898], [2.496, 7.19, -5.904], [4.987, 0.002, -5.286], [2.488, 4.314, -5.299], [1.742, 8.505, -4.5], [4.223, 1.569, -4.498], [1.513, 2.872, -4.499], [4.228, 4.191, -4.502], [1.734, 5.887, -4.503], [4.007, 7.19, -4.504], [2.492, 1.439, -3.657], [0.0, 5.755, -3.657], [0.0, 2.878, -3.064], [2.492, 7.194, -3.064], [0.757, 4.445, -2.24], [3.249, 2.75, -2.24], [0.979, 1.439, -2.24], [3.249, 0.128, -2.24], [0.757, 7.066, -2.24], [3.471, 5.755, -2.24], [2.492, 4.316, -1.417], [0.0, 0.0, -1.417], [2.492, 1.439, -0.823], [0.0, 5.755, -0.823], [4.228, 1.311, 0.0], [1.736, 3.006, 0.0], [4.005, 4.316, 0.0], [1.736, 5.627, 0.0], [4.228, 7.322, 0.0], [1.513, 8.633, 0.0], [0.0, 2.878, 0.823], [2.492, 7.194, 0.823], [2.492, 4.316, 1.417], [4.984, 8.633, 1.417], [3.249, 5.884, 2.24], [0.757, 4.188, 2.24], [3.471, 2.878, 2.24], [0.757, 1.567, 2.24], [3.249, 8.505, 2.24], [0.979, 7.194, 2.24], [0.0, 5.755, 3.064], [2.492, 1.439, 3.064], [0.0, 2.878, 3.657], [2.492, 7.194, 3.657], [1.733, 2.748, 4.496], [4.231, 4.444, 4.496], [1.514, 5.758, 4.495], [4.225, 7.064, 4.496], [1.74, 0.128, 4.496], [4.006, 1.441, 4.495], [2.492, 4.317, 5.299], [4.985, 8.633, 5.299], [0.0, 5.756, 5.9], [2.492, 1.44, 5.9], [3.476, 8.635, 6.738], [0.755, 7.326, 6.738], [3.247, 3.009, 6.738], [0.756, 1.308, 6.74], [0.983, 4.318, 6.738], [3.25, 5.624, 6.74], [2.493, 7.195, 7.509], [4.984, 2.879, 7.51], [4.985, 8.634, 8.15], [2.492, 4.317, 8.151], [1.742, 8.534, 8.989], [4.234, 4.218, 8.988], [1.709, 5.876, 8.989], [4.03, 7.176, 8.99], [4.201, 1.558, 8.99], [1.538, 2.859, 8.99], [2.493, 1.44, 9.931], [4.986, 5.756, 9.931], [2.493, 7.195, 10.268], [4.985, 2.878, 10.268], [3.26, 0.047, 11.23], [0.769, 4.364, 11.226], [0.908, 1.472, 11.23], [0.824, 7.116, 11.231], [3.4, 5.788, 11.23], [3.316, 2.799, 11.233], [2.494, 4.318, 12.107], [4.985, 0.003, 12.106], [1.19, 2.013, 13.071], [3.683, 6.332, 13.068], [1.157, 6.603, 13.07], [3.65, 2.279, 13.071], [2.653, 0.018, 13.074], [0.162, 4.337, 13.068], [4.935, 1.417, 14.986], [2.442, 5.74, 14.98], [3.78, 7.869, 14.99], [1.29, 3.555, 14.979], [3.757, 3.648, 14.977], [1.265, 7.961, 14.992], [2.495, 1.433, 15.023], [0.004, 5.755, 15.016], [0.002, 2.874, 16.95], [2.505, 2.877, 16.961], [3.739, 0.702, 16.975], [0.013, 7.189, 16.978], [1.243, 0.718, 16.978], [2.493, 7.188, 16.97], [3.734, 5.042, 16.954], [1.246, 5.03, 16.961], [3.742, 2.151, 18.935], [1.247, 2.156, 18.93], [2.495, 8.618, 18.958], [3.739, 6.456, 18.947], [0.007, 8.617, 18.956], [1.251, 6.471, 18.971], [2.497, 4.324, 18.918], [-0.003, 4.322, 18.917], [2.485, 1.442, 20.91], [0.003, 1.425, 20.908], [1.263, 7.907, 20.975], [2.491, 5.742, 20.961], [3.746, 7.855, 20.908], [0.004, 5.752, 20.953], [1.246, 3.635, 20.846], [3.742, 3.61, 20.881]]}, "structure_relaxed_in_r2scan": {"lattice_angstrom": [[4.984, 0.0, 0.0], [0.0, 8.633, 0.0], [-1.237, 2.16, 38.262]], "species": ["Ni", "Ni", "Ni", "Ni", "Ni", "Ni", "Ni", "Ni", "Ni", "Ni", "Ni", "Ni", "Ni", "Ni", "Ni", "Ga", "Ga", "O", "O", "O", "O", "O", "O", "Ga", "Ga", "Ga", "Ga", "O", "O", "O", "O", "O", "O", "Ga", "Ga", "Ga", "Ga", "O", "O", "O", "O", "O", "O", "Ga", "Ga", "Ga", "Ga", "O", "O", "O", "O", "O", "O", "Ga", "Ga", "Ga", "Ga", "O", "O", "O", "O", "O", "O", "Ga", "Ga", "Ga", "Ga", "O", "O", "O", "O", "O", "O", "Ga", "Ga", "Ga", "Ga", "O", "O", "O", "O", "O", "O", "Ga", "Ga", "Ga", "Ga", "O", "O", "O", "O", "O", "O", "Ga", "Ga", "Ga", "Ga", "O", "O", "O", "O", "O", "O", "Ga", "Ga", "Ga", "Ga", "O", "O", "O", "O", "O", "O", "Ga", "Ga", "Ga", "Ga", "O", "O", "O", "O", "O", "O", "Ga", "Ga", "Ni", "Ni", "Ni", "Ni", "Ni", "Ni", "Ni", "Ni", "Ni", "Ni", "Ni", "Ni", "Ni", "Ni", "Ni", "Ni", "Ni", "Ni", "Ni", "Ni", "Ni", "Ni", "Ni", "Ni", "Ni", "Ni", "Ni", "Ni", "Ni", "Ni", "Ni", "Ni", "Ni", "Ni", "Ni", "Ni", "Ni", "Ni"], "cartesian_positions_angstrom": [[1.3, 0.773, -15.376], [4.957, 7.083, -15.352], [3.672, 0.822, -15.38], [2.488, 7.207, -15.254], [4.98, 2.886, -15.235], [1.274, 5.046, -15.211], [2.452, 2.921, -15.206], [3.744, 4.987, -15.195], [4.952, 8.626, -13.736], [2.573, 0.016, -13.28], [1.185, 6.6, -13.252], [1.164, 2.032, -13.243], [3.683, 6.394, -13.259], [3.681, 2.255, -13.257], [0.176, 4.288, -13.231], [2.522, 4.326, -12.143], [4.97, 8.622, -11.551], [3.418, 2.827, -11.279], [3.346, 5.855, -11.276], [0.772, 4.263, -11.273], [0.856, 1.589, -11.187], [0.952, 7.089, -11.176], [3.157, 8.583, -11.17], [4.981, 5.707, -10.3], [2.507, 1.489, -10.254], [0.009, 2.902, -9.98], [2.489, 7.17, -9.924], [4.206, 7.076, -8.984], [4.24, 4.411, -8.988], [4.043, 1.467, -8.982], [1.536, 5.756, -8.956], [1.712, 2.768, -8.96], [1.724, 0.105, -8.953], [2.504, 4.312, -8.15], [4.977, 0.002, -8.126], [0.014, 5.756, -7.532], [2.477, 1.437, -7.52], [3.258, 5.621, -6.73], [3.475, 0.008, -6.723], [3.245, 3.004, -6.723], [0.749, 7.321, -6.712], [0.983, 4.321, -6.715], [0.75, 1.309, -6.709], [-0.003, 2.884, -5.902], [2.496, 7.191, -5.907], [4.987, 0.002, -5.291], [2.488, 4.316, -5.303], [1.739, 8.502, -4.481], [4.226, 1.57, -4.482], [1.512, 2.877, -4.48], [4.224, 4.188, -4.482], [1.736, 5.888, -4.486], [4.005, 7.194, -4.485], [2.492, 1.439, -3.657], [0.0, 5.755, -3.657], [0.0, 2.878, -3.064], [2.492, 7.194, -3.064], [0.757, 4.445, -2.24], [3.249, 2.75, -2.24], [0.979, 1.439, -2.24], [3.249, 0.128, -2.24], [0.757, 7.066, -2.24], [3.471, 5.755, -2.24], [2.492, 4.316, -1.417], [0.0, 0.0, -1.417], [2.492, 1.439, -0.823], [0.0, 5.755, -0.823], [4.228, 1.311, 0.0], [1.736, 3.006, 0.0], [4.005, 4.316, 0.0], [1.736, 5.627, 0.0], [4.228, 7.322, 0.0], [1.513, 8.633, 0.0], [0.0, 2.878, 0.823], [2.492, 7.194, 0.823], [2.492, 4.316, 1.417], [4.984, 8.633, 1.417], [3.249, 5.884, 2.24], [0.757, 4.188, 2.24], [3.471, 2.878, 2.24], [0.757, 1.567, 2.24], [3.249, 8.505, 2.24], [0.979, 7.194, 2.24], [0.0, 5.755, 3.064], [2.492, 1.439, 3.064], [0.0, 2.878, 3.657], [2.492, 7.194, 3.657], [1.736, 2.748, 4.478], [4.229, 4.446, 4.478], [1.512, 5.755, 4.478], [4.228, 7.064, 4.478], [1.737, 0.13, 4.478], [4.004, 1.438, 4.478], [2.493, 4.316, 5.301], [4.985, 8.632, 5.301], [0.001, 5.755, 5.903], [2.492, 1.439, 5.903], [3.477, 8.63, 6.714], [0.757, 7.327, 6.715], [3.249, 3.012, 6.715], [0.751, 1.308, 6.715], [0.985, 4.313, 6.715], [3.245, 5.624, 6.715], [2.493, 7.194, 7.51], [4.984, 2.878, 7.512], [4.985, 8.633, 8.154], [2.493, 4.316, 8.155], [1.748, 8.535, 8.956], [4.239, 4.219, 8.956], [1.705, 5.878, 8.955], [4.027, 7.169, 8.955], [4.197, 1.56, 8.956], [1.535, 2.852, 8.956], [2.493, 1.439, 9.935], [4.986, 5.755, 9.934], [2.493, 7.194, 10.255], [4.985, 2.877, 10.256], [3.251, 0.047, 11.197], [0.762, 4.363, 11.196], [0.91, 1.476, 11.196], [0.826, 7.109, 11.196], [3.403, 5.793, 11.195], [3.319, 2.792, 11.199], [2.496, 4.317, 12.073], [4.984, -0.0, 12.069], [1.188, 2.018, 13.093], [3.683, 6.341, 13.091], [1.159, 6.592, 13.093], [3.652, 2.267, 13.096], [2.639, 0.011, 13.097], [0.149, 4.334, 13.09], [4.945, 1.418, 15.008], [2.452, 5.738, 15.0], [3.774, 7.88, 15.008], [1.283, 3.565, 14.999], [3.75, 3.638, 14.998], [1.258, 7.95, 15.009], [2.495, 1.432, 15.04], [0.001, 5.755, 15.034], [0.003, 2.87, 16.983], [2.502, 2.874, 16.999], [3.74, 0.703, 17.015], [0.01, 7.191, 17.014], [1.244, 0.716, 17.018], [2.492, 7.188, 16.998], [3.734, 5.037, 16.994], [1.246, 5.028, 16.999], [3.745, 2.158, 18.988], [1.246, 2.165, 18.984], [2.496, 8.616, 19.007], [3.737, 6.462, 18.996], [0.003, 8.617, 19.011], [1.251, 6.469, 19.014], [2.497, 4.326, 18.976], [-0.008, 4.324, 18.97], [2.488, 1.443, 20.976], [0.006, 1.435, 20.98], [1.258, 7.909, 21.03], [2.49, 5.753, 21.026], [3.744, 7.882, 20.987], [0.002, 5.764, 21.018], [1.24, 3.628, 20.922], [3.74, 3.615, 20.957]]}}, {"contact_face": "(111)", "contact_strains_percent": [-2.6, -2.6], "area_angstrom2": 64.5, "formula": "Ga66Ni89O99", "electron_barrier_eV": 1.6, "hole_barrier_eV": 3.03, "interface_energy_J_per_m2": 2.18, "rough_electron_barriers_at_the_semiconductors_upper_and_lower_faces_from_the_field_in_its_middle_eV": [2.19, 1.01], "k_mesh": [4, 4, 1], "largest_force_eV_per_angstrom": 0.08, "relaxation_settled": true, "thickest_mixed_layer_angstrom": 0.0, "contact_atoms": 89, "contact_atoms_over_3.6_angstrom_from_the_semiconductors": 58, "structure_from_the_learned_potential": {"lattice_angstrom": [[0.0, 8.633, 0.0], [-7.476, -4.317, 0.0], [-0.844, 0.735, 39.475]], "species": ["Ni", "Ni", "Ni", "Ni", "Ni", "Ni", "Ni", "Ni", "Ni", "Ni", "Ni", "Ni", "Ni", "Ni", "Ni", "Ni", "Ni", "Ni", "Ni", "Ni", "Ni", "Ni", "Ga", "Ga", "Ga", "O", "O", "O", "O", "O", "O", "O", "O", "O", "Ga", "Ga", "Ga", "Ga", "Ga", "Ga", "O", "O", "O", "O", "O", "O", "O", "O", "O", "Ga", "Ga", "Ga", "Ga", "Ga", "Ga", "O", "O", "O", "O", "O", "O", "O", "O", "O", "Ga", "Ga", "Ga", "Ga", "Ga", "Ga", "O", "O", "O", "O", "O", "O", "O", "O", "O", "Ga", "Ga", "Ga", "Ga", "Ga", "Ga", "O", "O", "O", "O", "O", "O", "O", "O", "O", "Ga", "Ga", "Ga", "Ga", "Ga", "Ga", "O", "O", "O", "O", "O", "O", "O", "O", "O", "Ga", "Ga", "Ga", "Ga", "Ga", "Ga", "O", "O", "O", "O", "O", "O", "O", "O", "O", "Ga", "Ga", "Ga", "Ga", "Ga", "Ga", "O", "O", "O", "O", "O", "O", "O", "O", "O", "Ga", "Ga", "Ga", "Ga", "Ga", "Ga", "O", "O", "O", "O", "O", "O", "O", "O", "O", "Ga", "Ga", "Ga", "Ga", "Ga", "Ga", "O", "O", "O", "O", "O", "O", "O", "O", "O", "Ga", "Ga", "Ga", "Ga", "Ga", "Ga", "O", "O", "O", "O", "O", "O", "O", "O", "O", "Ga", "Ga", "Ga", "Ni", "Ni", "Ni", "Ni", "Ni", "Ni", "Ni", "Ni", "Ni", "Ni", "Ni", "Ni", "Ni", "Ni", "Ni", "Ni", "Ni", "Ni", "Ni", "Ni", "Ni", "Ni", "Ni", "Ni", "Ni", "Ni", "Ni", "Ni", "Ni", "Ni", "Ni", "Ni", "Ni", "Ni", "Ni", "Ni", "Ni", "Ni", "Ni", "Ni", "Ni", "Ni", "Ni", "Ni", "Ni", "Ni", "Ni", "Ni", "Ni", "Ni", "Ni", "Ni", "Ni", "Ni", "Ni", "Ni", "Ni", "Ni", "Ni", "Ni", "Ni", "Ni", "Ni", "Ni", "Ni", "Ni", "Ni"], "cartesian_positions_angstrom": [[-1.545, 7.01, -15.212], [-2.113, 0.702, -15.213], [-0.354, 2.231, -15.168], [-5.099, 3.514, -15.165], [-6.827, 1.868, -15.181], [-5.512, -2.787, -15.128], [-3.814, -0.999, -15.138], [-4.499, 1.236, -15.148], [-6.125, -0.464, -15.076], [-2.763, 2.944, -15.064], [-1.01, 4.556, -15.049], [-3.251, 5.267, -14.965], [-7.341, 4.267, -14.354], [-1.377, 2.377, -13.128], [-2.287, -0.165, -13.144], [-6.425, -2.263, -13.11], [-1.356, 6.174, -13.131], [-4.764, 4.376, -13.099], [-3.776, 2.026, -13.106], [-6.204, 2.383, -13.094], [-7.228, 0.045, -13.081], [-3.885, -2.015, -13.08], [-4.964, 0.01, -12.101], [-2.505, 4.307, -12.068], [-7.474, 4.315, -11.974], [-4.146, 1.528, -11.257], [-1.592, 2.827, -11.244], [-1.752, -0.074, -11.25], [-6.661, -2.766, -11.228], [-1.648, 5.823, -11.237], [-4.085, -1.474, -11.231], [-4.231, 4.288, -11.226], [-6.693, -0.043, -11.224], [-6.541, 2.836, -11.221], [-2.495, 1.427, -10.28], [-7.465, 1.433, -10.269], [-4.989, -2.865, -10.261], [-0.004, 2.88, -9.935], [-2.489, 7.184, -9.941], [-4.979, 2.881, -9.929], [-0.958, 1.448, -9.003], [-3.243, 0.096, -8.997], [-0.779, 7.075, -8.998], [-3.273, 2.759, -8.998], [-0.75, 4.412, -8.99], [-5.739, 4.421, -8.99], [-3.444, 5.776, -8.991], [-5.933, 1.458, -8.987], [-5.771, -1.557, -8.982], [-4.981, -0.001, -8.152], [-2.492, 4.317, -8.153], [-0.001, -0.002, -8.145], [-2.492, 1.437, -7.517], [-7.473, 1.437, -7.511], [-4.986, -2.877, -7.507], [-4.001, 4.314, -6.742], [-1.736, 3.008, -6.746], [-1.51, -0.003, -6.744], [-6.72, 3.009, -6.74], [-4.227, -1.306, -6.74], [-1.736, 5.625, -6.742], [-6.725, -3.009, -6.738], [-6.492, -0.003, -6.738], [-4.228, 1.307, -6.741], [-0.001, 2.878, -5.901], [-2.491, -1.44, -5.901], [-4.983, 2.876, -5.901], [-4.984, -0.001, -5.299], [-7.476, -4.316, -5.297], [-2.492, 4.316, -5.3], [-3.245, -0.127, -4.499], [-0.76, 1.569, -4.498], [-3.47, 2.874, -4.5], [-5.737, 4.189, -4.498], [-3.252, 5.886, -4.499], [-5.963, -1.443, -4.498], [-0.753, 4.19, -4.499], [-5.744, 1.569, -4.498], [-0.978, 7.19, -4.499], [-2.492, 1.439, -3.657], [-4.984, -2.878, -3.657], [0.0, 5.755, -3.657], [0.0, 2.878, -3.064], [-2.492, -1.439, -3.064], [-4.984, 2.878, -3.064], [-6.72, 0.128, -2.24], [-1.736, 2.75, -2.24], [-6.498, -2.878, -2.24], [-1.736, 0.128, -2.24], [-4.228, -1.567, -2.24], [-1.513, 5.755, -2.24], [-4.228, 4.445, -2.24], [-6.72, 2.75, -2.24], [-4.005, 1.439, -2.24], [-4.984, 0.0, -1.417], [-7.476, -4.316, -1.417], [-2.492, 4.316, -1.417], [-2.492, 1.439, -0.823], [-4.984, 5.755, -0.823], [-7.476, 1.439, -0.823], [-0.757, 1.311, 0.0], [-5.741, -1.311, 0.0], [-0.979, 4.316, 0.0], [-3.249, 5.627, 0.0], [-0.757, 7.322, 0.0], [-3.471, 0.0, 0.0], [-5.741, 1.311, 0.0], [-3.249, 3.006, 0.0], [-5.963, 4.316, 0.0], [0.0, 2.878, 0.823], [-2.492, -1.439, 0.823], [-4.984, 2.878, 0.823], [-4.984, 0.0, 1.417], [-7.476, -4.316, 1.417], [-2.492, 4.316, 1.417], [-4.228, 1.567, 2.24], [-6.72, -0.128, 2.24], [-4.005, -1.439, 2.24], [-6.72, -2.75, 2.24], [-1.736, -0.128, 2.24], [-6.498, 2.878, 2.24], [-1.736, 5.884, 2.24], [-4.228, 4.188, 2.24], [-1.513, 2.878, 2.24], [-2.492, 1.439, 3.064], [-4.984, -2.878, 3.064], [0.0, 5.755, 3.064], [0.0, 2.878, 3.657], [-2.492, -1.439, 3.657], [-4.984, 2.878, 3.657], [-5.744, -1.569, 4.485], [-3.247, 0.13, 4.489], [-5.96, 1.437, 4.488], [-0.757, 7.067, 4.488], [-5.739, 4.444, 4.485], [-0.98, 1.44, 4.489], [-3.248, 2.748, 4.49], [-0.757, 4.444, 4.489], [-3.471, 5.759, 4.484], [-4.984, -0.005, 5.305], [-7.474, -4.314, 5.304], [-2.496, 4.319, 5.304], [-2.492, 1.44, 5.898], [-4.987, -2.877, 5.901], [0.002, 5.756, 5.901], [-4.235, -1.305, 6.724], [-3.999, 4.32, 6.724], [-6.72, 3.007, 6.728], [-6.723, -3.012, 6.731], [-1.73, 5.627, 6.732], [-4.227, 1.314, 6.738], [-1.73, 3.003, 6.738], [-6.497, 0.003, 6.732], [-1.515, -0.002, 6.736], [-4.983, 2.884, 7.534], [-2.499, 7.192, 7.535], [-7.471, -1.439, 7.546], [-0.01, 8.596, 8.145], [-2.455, 4.328, 8.145], [-5.012, 0.028, 8.148], [-3.254, 5.891, 8.945], [-5.962, -1.449, 8.951], [-5.734, 4.196, 8.951], [-3.253, -0.127, 8.964], [-3.466, 2.889, 8.969], [-0.751, 1.552, 8.984], [-5.763, 1.57, 9.008], [-0.962, 7.182, 9.018], [-0.754, 4.192, 9.021], [-4.982, -2.874, 9.729], [-2.496, 1.442, 9.739], [-7.468, 1.431, 10.049], [-4.989, 2.895, 10.348], [-2.484, -1.43, 10.348], [-0.004, 2.852, 10.369], [-4.059, 1.398, 11.154], [-4.171, 4.444, 11.182], [-4.234, -1.52, 11.18], [-1.572, 5.825, 11.239], [-6.502, -2.902, 11.23], [-1.759, 2.744, 11.229], [-1.722, 0.123, 11.232], [-6.749, 0.017, 11.254], [-6.615, 2.781, 11.274], [-2.43, 4.367, 11.947], [-7.454, 4.259, 11.984], [-5.06, 0.001, 11.991], [-2.637, 1.4, 12.444], [-4.855, 5.779, 12.442], [-2.866, 6.269, 14.092], [-6.782, -3.314, 14.155], [-3.374, 0.002, 14.165], [-6.26, 2.975, 14.136], [-1.09, 7.979, 14.162], [-0.526, 5.659, 14.171], [-3.914, 2.318, 14.202], [-5.678, 0.697, 14.228], [-2.215, 3.968, 14.241], [-7.394, -0.959, 14.238], [-5.137, -1.592, 14.274], [-4.524, 4.582, 14.326], [-1.551, 1.667, 14.347], [-1.472, 6.642, 16.169], [-7.209, 3.992, 16.186], [-3.747, -1.329, 16.224], [-6.65, 1.669, 16.211], [-4.325, 0.994, 16.244], [-0.877, 4.327, 16.243], [-4.923, 3.297, 16.253], [-2.031, 0.329, 16.256], [-3.181, 4.988, 16.26], [-5.479, -2.982, 16.271], [-6.055, -0.644, 16.281], [-2.606, 2.659, 16.277], [-0.271, 2.009, 16.284], [-0.681, 0.67, 18.266], [-1.262, 3.002, 18.28], [-2.987, 1.328, 18.28], [-4.708, -0.333, 18.272], [-6.433, -1.984, 18.307], [-1.837, 5.323, 18.255], [-3.571, 3.659, 18.274], [-5.296, 1.987, 18.264], [-7.016, 0.344, 18.284], [-2.408, -0.999, 18.245], [-4.141, 5.98, 18.289], [-5.872, 4.319, 18.27], [-0.117, 6.982, 18.236], [-1.637, 1.673, 20.293], [-2.221, 4.004, 20.298], [-3.944, 2.329, 20.284], [-5.671, 0.662, 20.302], [-7.399, -0.989, 20.319], [-2.804, 6.313, 20.292], [-4.522, 4.648, 20.312], [-6.249, 2.988, 20.286], [-0.499, 5.654, 20.286], [-3.368, -0.001, 20.286], [-5.099, -1.66, 20.32], [-6.821, -3.321, 20.316], [-1.071, 7.974, 20.28], [-2.592, 2.692, 22.296], [-3.183, 4.992, 22.374], [-4.904, 3.314, 22.32], [-6.636, 1.654, 22.312], [-0.874, 4.333, 22.341], [-3.761, -1.331, 22.333], [-5.465, -3.004, 22.351], [-7.233, 3.983, 22.332], [-1.476, 6.641, 22.295], [-4.322, 1.003, 22.297], [-6.052, -0.669, 22.345], [-0.288, 1.972, 22.356], [-2.013, 0.361, 22.3]]}, "structure_relaxed_in_r2scan": {"lattice_angstrom": [[0.0, 8.633, 0.0], [-7.476, -4.317, 0.0], [-0.727, 0.711, 39.692]], "species": ["Ni", "Ni", "Ni", "Ni", "Ni", "Ni", "Ni", "Ni", "Ni", "Ni", "Ni", "Ni", "Ni", "Ni", "Ni", "Ni", "Ni", "Ni", "Ni", "Ni", "Ni", "Ni", "Ga", "Ga", "Ga", "O", "O", "O", "O", "O", "O", "O", "O", "O", "Ga", "Ga", "Ga", "Ga", "Ga", "Ga", "O", "O", "O", "O", "O", "O", "O", "O", "O", "Ga", "Ga", "Ga", "Ga", "Ga", "Ga", "O", "O", "O", "O", "O", "O", "O", "O", "O", "Ga", "Ga", "Ga", "Ga", "Ga", "Ga", "O", "O", "O", "O", "O", "O", "O", "O", "O", "Ga", "Ga", "Ga", "Ga", "Ga", "Ga", "O", "O", "O", "O", "O", "O", "O", "O", "O", "Ga", "Ga", "Ga", "Ga", "Ga", "Ga", "O", "O", "O", "O", "O", "O", "O", "O", "O", "Ga", "Ga", "Ga", "Ga", "Ga", "Ga", "O", "O", "O", "O", "O", "O", "O", "O", "O", "Ga", "Ga", "Ga", "Ga", "Ga", "Ga", "O", "O", "O", "O", "O", "O", "O", "O", "O", "Ga", "Ga", "Ga", "Ga", "Ga", "Ga", "O", "O", "O", "O", "O", "O", "O", "O", "O", "Ga", "Ga", "Ga", "Ga", "Ga", "Ga", "O", "O", "O", "O", "O", "O", "O", "O", "O", "Ga", "Ga", "Ga", "Ga", "Ga", "Ga", "O", "O", "O", "O", "O", "O", "O", "O", "O", "Ga", "Ga", "Ga", "Ni", "Ni", "Ni", "Ni", "Ni", "Ni", "Ni", "Ni", "Ni", "Ni", "Ni", "Ni", "Ni", "Ni", "Ni", "Ni", "Ni", "Ni", "Ni", "Ni", "Ni", "Ni", "Ni", "Ni", "Ni", "Ni", "Ni", "Ni", "Ni", "Ni", "Ni", "Ni", "Ni", "Ni", "Ni", "Ni", "Ni", "Ni", "Ni", "Ni", "Ni", "Ni", "Ni", "Ni", "Ni", "Ni", "Ni", "Ni", "Ni", "Ni", "Ni", "Ni", "Ni", "Ni", "Ni", "Ni", "Ni", "Ni", "Ni", "Ni", "Ni", "Ni", "Ni", "Ni", "Ni", "Ni", "Ni"], "cartesian_positions_angstrom": [[-1.557, 7.002, -15.262], [-2.116, 0.679, -15.264], [-0.365, 2.226, -15.228], [-5.095, 3.519, -15.214], [-6.828, 1.884, -15.228], [-5.541, -2.781, -15.186], [-3.835, -1.005, -15.198], [-4.497, 1.238, -15.201], [-6.139, -0.453, -15.145], [-2.762, 2.933, -15.149], [-1.014, 4.551, -15.119], [-3.264, 5.263, -15.03], [-7.347, 4.264, -14.297], [-1.412, 2.438, -13.193], [-2.258, -0.191, -13.191], [-6.456, -2.256, -13.156], [-1.392, 6.098, -13.188], [-4.75, 4.4, -13.151], [-3.777, 2.016, -13.147], [-6.183, 2.387, -13.13], [-7.184, 0.07, -13.131], [-3.927, -1.994, -13.126], [-4.968, 0.013, -12.032], [-2.511, 4.306, -11.986], [-7.467, 4.316, -11.925], [-4.143, 1.542, -11.225], [-1.582, 2.822, -11.216], [-1.751, -0.064, -11.227], [-6.653, -2.764, -11.202], [-1.656, 5.837, -11.204], [-4.078, -1.478, -11.203], [-4.25, 4.285, -11.204], [-6.713, -0.043, -11.194], [-6.549, 2.826, -11.195], [-2.49, 1.428, -10.268], [-7.472, 1.435, -10.255], [-4.991, -2.863, -10.248], [-0.004, 2.883, -9.937], [-2.492, 7.187, -9.944], [-4.982, 2.879, -9.93], [-0.958, 1.454, -8.975], [-3.241, 0.098, -8.973], [-0.786, 7.075, -8.971], [-3.277, 2.76, -8.973], [-0.75, 4.413, -8.963], [-5.737, 4.419, -8.966], [-3.448, 5.776, -8.964], [-5.936, 1.459, -8.96], [-5.774, -1.557, -8.957], [-4.981, -0.001, -8.147], [-2.492, 4.317, -8.147], [-0.001, -0.002, -8.144], [-2.492, 1.438, -7.518], [-7.474, 1.438, -7.51], [-4.986, -2.876, -7.508], [-4.0, 4.32, -6.724], [-1.741, 3.008, -6.723], [-1.508, 0.003, -6.725], [-6.723, 3.009, -6.721], [-4.229, -1.308, -6.72], [-1.736, 5.622, -6.723], [-6.724, -3.01, -6.722], [-6.493, 0.002, -6.719], [-4.227, 1.308, -6.726], [-0.002, 2.879, -5.9], [-2.49, -1.438, -5.901], [-4.983, 2.878, -5.901], [-4.984, 0.001, -5.299], [-7.476, -4.315, -5.297], [-2.492, 4.318, -5.298], [-3.246, -0.129, -4.488], [-0.759, 1.569, -4.488], [-3.471, 2.876, -4.488], [-5.738, 4.188, -4.487], [-3.251, 5.887, -4.489], [-5.963, -1.44, -4.487], [-0.755, 4.188, -4.488], [-5.742, 1.571, -4.489], [-0.979, 7.194, -4.487], [-2.492, 1.439, -3.657], [-4.984, -2.878, -3.657], [0.0, 5.755, -3.657], [0.0, 2.878, -3.064], [-2.492, -1.439, -3.064], [-4.984, 2.878, -3.064], [-6.72, 0.128, -2.24], [-1.736, 2.75, -2.24], [-6.498, -2.878, -2.24], [-1.736, 0.128, -2.24], [-4.228, -1.567, -2.24], [-1.513, 5.755, -2.24], [-4.228, 4.445, -2.24], [-6.72, 2.75, -2.24], [-4.005, 1.439, -2.24], [-4.984, 0.0, -1.417], [-7.476, -4.316, -1.417], [-2.492, 4.316, -1.417], [-2.492, 1.439, -0.823], [-4.984, 5.755, -0.823], [-7.476, 1.439, -0.823], [-0.757, 1.311, 0.0], [-5.741, -1.311, 0.0], [-0.979, 4.316, 0.0], [-3.249, 5.627, 0.0], [-0.757, 7.322, 0.0], [-3.471, 0.0, 0.0], [-5.741, 1.311, 0.0], [-3.249, 3.006, 0.0], [-5.963, 4.316, 0.0], [0.0, 2.878, 0.823], [-2.492, -1.439, 0.823], [-4.984, 2.878, 0.823], [-4.984, 0.0, 1.417], [-7.476, -4.316, 1.417], [-2.492, 4.316, 1.417], [-4.228, 1.567, 2.24], [-6.72, -0.128, 2.24], [-4.005, -1.439, 2.24], [-6.72, -2.75, 2.24], [-1.736, -0.128, 2.24], [-6.498, 2.878, 2.24], [-1.736, 5.884, 2.24], [-4.228, 4.188, 2.24], [-1.513, 2.878, 2.24], [-2.492, 1.439, 3.064], [-4.984, -2.878, 3.064], [0.0, 5.755, 3.064], [0.0, 2.878, 3.657], [-2.492, -1.439, 3.657], [-4.984, 2.878, 3.657], [-5.742, -1.568, 4.47], [-3.25, 0.131, 4.473], [-5.964, 1.437, 4.474], [-0.758, 7.066, 4.473], [-5.743, 4.445, 4.468], [-0.983, 1.438, 4.473], [-3.249, 2.747, 4.473], [-0.76, 4.446, 4.472], [-3.473, 5.756, 4.469], [-4.986, -0.004, 5.304], [-7.476, -4.315, 5.302], [-2.498, 4.318, 5.3], [-2.498, 1.438, 5.896], [-4.988, -2.879, 5.898], [-0.005, 5.755, 5.9], [-4.234, -1.305, 6.703], [-4.001, 4.313, 6.703], [-6.726, 3.006, 6.709], [-6.731, -3.01, 6.7], [-1.743, 5.624, 6.709], [-4.238, 1.314, 6.718], [-1.739, 3.009, 6.713], [-6.501, 0.001, 6.711], [-1.521, -0.006, 6.716], [-4.991, 2.883, 7.533], [-2.502, 7.191, 7.533], [-7.481, -1.441, 7.527], [-0.018, 8.597, 8.143], [-2.465, 4.326, 8.142], [-5.019, 0.026, 8.145], [-3.272, 5.89, 8.928], [-5.972, -1.456, 8.917], [-5.738, 4.196, 8.922], [-3.266, -0.124, 8.948], [-3.474, 2.883, 8.944], [-0.769, 1.558, 8.938], [-5.768, 1.571, 8.986], [-0.983, 7.18, 8.989], [-0.752, 4.202, 8.982], [-4.995, -2.878, 9.731], [-2.503, 1.441, 9.746], [-7.482, 1.439, 10.034], [-4.994, 2.888, 10.34], [-2.518, -1.438, 10.341], [-0.009, 2.869, 10.329], [-4.055, 1.431, 11.18], [-4.2, 4.437, 11.173], [-4.258, -1.531, 11.179], [-1.594, 5.817, 11.213], [-6.554, -2.92, 11.154], [-1.741, 2.76, 11.174], [-1.743, 0.11, 11.19], [-6.744, 0.027, 11.215], [-6.638, 2.786, 11.237], [-2.449, 4.355, 11.935], [-7.491, 4.25, 11.97], [-5.059, 0.017, 11.981], [-2.532, 1.433, 12.456], [-5.041, 5.753, 12.434], [-2.71, 6.328, 14.291], [-6.705, -3.295, 14.247], [-3.276, 0.036, 14.295], [-6.15, 3.012, 14.232], [-0.975, 8.021, 14.26], [-0.405, 5.674, 14.235], [-3.836, 2.346, 14.35], [-5.563, 0.699, 14.312], [-2.125, 3.996, 14.278], [-7.286, -0.948, 14.317], [-5.002, -1.583, 14.357], [-4.389, 4.65, 14.382], [-1.495, 1.704, 14.459], [-1.36, 6.673, 16.297], [-7.115, 4.017, 16.299], [-3.649, -1.308, 16.355], [-6.535, 1.689, 16.29], [-4.229, 1.02, 16.357], [-0.78, 4.343, 16.312], [-4.818, 3.342, 16.358], [-1.94, 0.347, 16.37], [-3.078, 5.008, 16.359], [-5.382, -2.959, 16.349], [-5.953, -0.632, 16.375], [-2.507, 2.683, 16.377], [-0.175, 2.022, 16.39], [-0.58, 0.671, 18.389], [-1.16, 3.009, 18.389], [-2.886, 1.336, 18.403], [-4.61, -0.323, 18.389], [-6.331, -1.981, 18.414], [-1.733, 5.327, 18.371], [-3.465, 3.666, 18.39], [-5.195, 1.999, 18.385], [-6.915, 0.35, 18.384], [-2.304, -0.994, 18.389], [-4.037, 5.983, 18.406], [-5.767, 4.326, 18.385], [-0.011, 6.985, 18.354], [-1.533, 1.667, 20.421], [-2.114, 3.997, 20.426], [-3.841, 2.325, 20.416], [-5.57, 0.661, 20.434], [-7.291, -0.995, 20.438], [-2.701, 6.307, 20.431], [-4.418, 4.641, 20.443], [-6.145, 2.983, 20.426], [-0.392, 5.65, 20.413], [-3.267, -0.002, 20.423], [-4.995, -1.666, 20.443], [-6.712, -3.328, 20.444], [-0.966, 7.969, 20.424], [-2.479, 2.669, 22.44], [-3.074, 4.974, 22.504], [-4.794, 3.301, 22.465], [-6.532, 1.636, 22.469], [-0.764, 4.312, 22.482], [-3.65, -1.346, 22.479], [-5.358, -3.022, 22.5], [-7.122, 3.968, 22.484], [-1.367, 6.627, 22.446], [-4.217, 0.992, 22.448], [-5.938, -0.686, 22.482], [-0.176, 1.959, 22.483], [-1.905, 0.347, 22.451]]}}, {"contact_face": "(311)", "contact_strains_percent": [5.9, 1.3], "area_angstrom2": 43.0, "formula": "Ga36Ni48O54", "electron_barrier_eV": 1.54, "hole_barrier_eV": 3.08, "interface_energy_J_per_m2": 1.81, "k_mesh": [6, 4, 1], "largest_force_eV_per_angstrom": 0.049, "relaxation_settled": true, "thickest_mixed_layer_angstrom": 0.0, "contact_atoms": 48, "contact_atoms_over_3.6_angstrom_from_the_semiconductors": 32, "structure_from_the_learned_potential": {"lattice_angstrom": [[4.984, 0.0, 0.0], [0.0, 8.633, 0.0], [-1.248, -2.529, 32.639]], "species": ["Ni", "Ni", "Ni", "Ni", "Ni", "Ni", "Ni", "Ni", "Ni", "Ni", "Ni", "Ni", "Ni", "Ni", "Ni", "Ni", "Ga", "Ga", "O", "O", "O", "O", "O", "O", "Ga", "Ga", "Ga", "Ga", "O", "O", "O", "O", "O", "O", "Ga", "Ga", "Ga", "Ga", "O", "O", "O", "O", "O", "O", "Ga", "Ga", "Ga", "Ga", "O", "O", "O", "O", "O", "O", "Ga", "Ga", "Ga", "Ga", "O", "O", "O", "O", "O", "O", "Ga", "Ga", "Ga", "Ga", "O", "O", "O", "O", "O", "O", "Ga", "Ga", "Ga", "Ga", "O", "O", "O", "O", "O", "O", "Ga", "Ga", "Ga", "Ga", "O", "O", "O", "O", "O", "O", "Ga", "Ga", "Ga", "Ga", "O", "O", "O", "O", "O", "O", "Ga", "Ga", "Ni", "Ni", "Ni", "Ni", "Ni", "Ni", "Ni", "Ni", "Ni", "Ni", "Ni", "Ni", "Ni", "Ni", "Ni", "Ni", "Ni", "Ni", "Ni", "Ni", "Ni", "Ni", "Ni", "Ni", "Ni", "Ni", "Ni", "Ni", "Ni", "Ni", "Ni", "Ni"], "cartesian_positions_angstrom": [[3.405, 8.104, -13.86], [4.591, 3.769, -13.845], [0.879, 8.1, -13.853], [2.106, 3.783, -13.841], [0.798, 5.645, -12.858], [2.184, 1.345, -12.859], [3.334, 5.636, -12.85], [4.679, 1.324, -12.85], [2.16, 7.5, -11.925], [0.85, 3.179, -11.861], [3.345, 3.214, -11.848], [4.628, 7.519, -11.837], [1.967, 5.158, -10.926], [1.029, 0.722, -10.906], [3.488, 0.882, -10.886], [4.452, 5.089, -10.832], [0.059, 2.819, -9.66], [2.56, 7.228, -9.648], [1.574, 0.103, -9.08], [1.642, 5.663, -9.06], [4.01, 1.342, -9.044], [4.209, 4.388, -9.007], [4.244, 7.075, -8.939], [1.725, 2.791, -8.874], [2.512, 4.287, -8.049], [4.941, 8.59, -8.048], [2.45, 1.443, -7.687], [0.002, 5.738, -7.681], [3.408, 0.011, -6.768], [0.768, 7.28, -6.758], [3.265, 2.967, -6.74], [0.742, 1.285, -6.737], [3.268, 5.612, -6.736], [0.961, 4.344, -6.725], [0.003, 2.877, -5.904], [2.492, 7.182, -5.905], [4.991, 0.005, -5.279], [2.496, 4.317, -5.283], [1.739, 8.5, -4.488], [4.228, 1.566, -4.485], [1.512, 2.874, -4.498], [4.23, 4.183, -4.481], [1.742, 5.886, -4.481], [4.008, 7.196, -4.503], [2.492, 1.439, -3.657], [0.0, 5.755, -3.657], [0.0, 2.878, -3.064], [2.492, 7.194, -3.064], [0.757, 4.445, -2.24], [3.249, 2.75, -2.24], [0.979, 1.439, -2.24], [3.249, 0.128, -2.24], [0.757, 7.066, -2.24], [3.471, 5.755, -2.24], [2.492, 4.316, -1.417], [0.0, 0.0, -1.417], [2.492, 1.439, -0.823], [0.0, 5.755, -0.823], [4.228, 1.311, 0.0], [1.736, 3.006, 0.0], [4.005, 4.316, 0.0], [1.736, 5.627, 0.0], [4.228, 7.322, 0.0], [1.513, 8.633, 0.0], [0.0, 2.878, 0.823], [2.492, 7.194, 0.823], [2.492, 4.316, 1.417], [4.984, 8.633, 1.417], [3.249, 5.884, 2.24], [0.757, 4.188, 2.24], [3.471, 2.878, 2.24], [0.757, 1.567, 2.24], [3.249, 8.505, 2.24], [0.979, 7.194, 2.24], [0.0, 5.755, 3.064], [2.492, 1.439, 3.064], [0.0, 2.878, 3.657], [2.492, 7.194, 3.657], [1.736, 2.752, 4.486], [4.232, 4.45, 4.489], [1.516, 5.754, 4.503], [4.235, 7.063, 4.481], [1.737, 0.133, 4.481], [4.004, 1.444, 4.498], [2.498, 4.312, 5.279], [4.988, 8.632, 5.282], [-0.0, 5.769, 5.905], [2.494, 1.44, 5.903], [3.452, 8.608, 6.725], [0.777, 7.339, 6.734], [3.234, 3.033, 6.736], [0.771, 1.35, 6.74], [3.26, 5.67, 6.759], [0.914, 4.306, 6.768], [2.494, 7.212, 7.681], [4.942, 2.875, 7.687], [2.449, 4.36, 8.048], [0.02, 0.03, 8.047], [4.217, 1.525, 8.872], [1.752, 5.876, 8.939], [1.716, 8.564, 9.008], [1.517, 2.976, 9.045], [4.133, 7.288, 9.059], [4.065, 4.216, 9.083], [0.069, 5.725, 9.647], [2.552, 1.499, 9.658], [1.955, 7.859, 10.827], [0.998, 3.435, 10.881], [3.522, 3.596, 10.903], [4.451, 7.794, 10.92], [2.135, 5.434, 11.833], [0.849, 1.105, 11.845], [3.339, 1.141, 11.859], [4.651, 5.452, 11.924], [2.183, 2.994, 12.849], [0.839, 7.315, 12.846], [4.673, 2.97, 12.856], [3.289, 7.305, 12.856], [4.596, 0.532, 13.838], [3.371, 4.85, 13.852], [2.096, 0.548, 13.842], [0.911, 4.844, 13.855], [0.883, 2.408, 14.84], [3.376, 2.41, 14.837], [4.606, 6.725, 14.822], [2.107, 6.728, 14.837], [4.62, 4.28, 15.818], [2.123, 4.273, 15.84], [3.359, -0.035, 15.812], [0.867, -0.038, 15.823], [3.373, 6.148, 16.796], [0.878, 6.142, 16.82], [2.115, 1.827, 16.815], [4.605, 1.823, 16.825], [2.131, 8.011, 17.797], [4.62, 8.012, 17.799], [0.862, 3.695, 17.814], [3.358, 3.693, 17.799]]}, "structure_relaxed_in_r2scan": {"lattice_angstrom": [[4.984, 0.0, 0.0], [0.0, 8.633, 0.0], [-1.233, -2.13, 32.944]], "species": ["Ni", "Ni", "Ni", "Ni", "Ni", "Ni", "Ni", "Ni", "Ni", "Ni", "Ni", "Ni", "Ni", "Ni", "Ni", "Ni", "Ga", "Ga", "O", "O", "O", "O", "O", "O", "Ga", "Ga", "Ga", "Ga", "O", "O", "O", "O", "O", "O", "Ga", "Ga", "Ga", "Ga", "O", "O", "O", "O", "O", "O", "Ga", "Ga", "Ga", "Ga", "O", "O", "O", "O", "O", "O", "Ga", "Ga", "Ga", "Ga", "O", "O", "O", "O", "O", "O", "Ga", "Ga", "Ga", "Ga", "O", "O", "O", "O", "O", "O", "Ga", "Ga", "Ga", "Ga", "O", "O", "O", "O", "O", "O", "Ga", "Ga", "Ga", "Ga", "O", "O", "O", "O", "O", "O", "Ga", "Ga", "Ga", "Ga", "O", "O", "O", "O", "O", "O", "Ga", "Ga", "Ni", "Ni", "Ni", "Ni", "Ni", "Ni", "Ni", "Ni", "Ni", "Ni", "Ni", "Ni", "Ni", "Ni", "Ni", "Ni", "Ni", "Ni", "Ni", "Ni", "Ni", "Ni", "Ni", "Ni", "Ni", "Ni", "Ni", "Ni", "Ni", "Ni", "Ni", "Ni"], "cartesian_positions_angstrom": [[3.398, 7.997, -13.963], [4.606, 3.668, -13.945], [0.883, 7.99, -13.944], [2.115, 3.67, -13.928], [0.822, 5.584, -12.914], [2.173, 1.281, -12.917], [3.348, 5.56, -12.912], [4.666, 1.251, -12.919], [2.172, 7.476, -11.961], [0.847, 3.16, -11.902], [3.358, 3.199, -11.902], [4.628, 7.507, -11.921], [1.989, 5.142, -10.949], [1.021, 0.716, -10.942], [3.49, 0.907, -10.903], [4.481, 5.127, -10.824], [0.056, 2.83, -9.656], [2.543, 7.237, -9.642], [1.586, 0.122, -9.044], [1.632, 5.676, -9.037], [4.012, 1.353, -9.018], [4.202, 4.394, -8.983], [4.238, 7.083, -8.925], [1.711, 2.805, -8.841], [2.508, 4.296, -8.036], [4.944, 8.599, -8.041], [2.451, 1.446, -7.688], [0.003, 5.744, -7.685], [3.414, 0.013, -6.748], [0.764, 7.284, -6.741], [3.26, 2.972, -6.718], [0.746, 1.289, -6.713], [3.272, 5.616, -6.718], [0.958, 4.353, -6.703], [0.004, 2.88, -5.904], [2.492, 7.184, -5.905], [4.99, 0.007, -5.28], [2.496, 4.318, -5.282], [1.738, 8.501, -4.477], [4.229, 1.564, -4.47], [1.512, 2.878, -4.482], [4.227, 4.185, -4.469], [1.745, 5.885, -4.467], [4.008, 7.198, -4.49], [2.492, 1.439, -3.657], [0.0, 5.755, -3.657], [0.0, 2.878, -3.064], [2.492, 7.194, -3.064], [0.757, 4.445, -2.24], [3.249, 2.75, -2.24], [0.979, 1.439, -2.24], [3.249, 0.128, -2.24], [0.757, 7.066, -2.24], [3.471, 5.755, -2.24], [2.492, 4.316, -1.417], [0.0, 0.0, -1.417], [2.492, 1.439, -0.823], [0.0, 5.755, -0.823], [4.228, 1.311, 0.0], [1.736, 3.006, 0.0], [4.005, 4.316, 0.0], [1.736, 5.627, 0.0], [4.228, 7.322, 0.0], [1.513, 8.633, 0.0], [0.0, 2.878, 0.823], [2.492, 7.194, 0.823], [2.492, 4.316, 1.417], [4.984, 8.633, 1.417], [3.249, 5.884, 2.24], [0.757, 4.188, 2.24], [3.471, 2.878, 2.24], [0.757, 1.567, 2.24], [3.249, 8.505, 2.24], [0.979, 7.194, 2.24], [0.0, 5.755, 3.064], [2.492, 1.439, 3.064], [0.0, 2.878, 3.657], [2.492, 7.194, 3.657], [1.736, 2.749, 4.472], [4.229, 4.447, 4.479], [1.516, 5.747, 4.49], [4.236, 7.062, 4.468], [1.734, 0.129, 4.47], [4.003, 1.436, 4.482], [2.497, 4.306, 5.284], [4.987, 8.628, 5.283], [-0.001, 5.757, 5.905], [2.495, 1.428, 5.906], [3.451, 8.586, 6.704], [0.776, 7.321, 6.723], [3.235, 3.016, 6.717], [0.764, 1.336, 6.719], [3.253, 5.658, 6.743], [0.92, 4.296, 6.754], [2.492, 7.196, 7.685], [4.938, 2.858, 7.692], [2.449, 4.339, 8.046], [0.014, 0.008, 8.039], [4.199, 1.496, 8.847], [1.747, 5.855, 8.938], [1.71, 8.542, 8.982], [1.516, 2.951, 9.02], [4.12, 7.26, 9.041], [4.077, 4.18, 9.046], [0.047, 5.696, 9.648], [2.542, 1.47, 9.662], [1.994, 7.775, 10.811], [0.996, 3.374, 10.908], [3.52, 3.562, 10.943], [4.495, 7.777, 10.955], [2.147, 5.392, 11.919], [0.879, 1.066, 11.9], [3.346, 1.11, 11.899], [4.674, 5.425, 11.964], [2.18, 3.01, 12.914], [0.871, 7.332, 12.91], [4.672, 2.976, 12.915], [3.325, 7.308, 12.908], [4.618, 0.584, 13.92], [3.384, 4.894, 13.941], [2.126, 0.584, 13.938], [0.915, 4.886, 13.958], [0.894, 2.494, 14.952], [3.387, 2.494, 14.947], [4.626, 6.81, 14.93], [2.132, 6.821, 14.943], [4.63, 4.413, 15.96], [2.138, 4.405, 15.979], [3.386, 0.099, 15.952], [0.888, 0.097, 15.957], [3.387, 6.338, 16.956], [0.89, 6.331, 16.978], [2.135, 2.015, 16.976], [4.631, 2.014, 16.983], [2.143, 8.254, 17.984], [4.634, 8.255, 17.989], [0.886, 3.939, 18.008], [3.381, 3.926, 17.993]]}}], "notes_on_the_results": {"notes": ["the learned potential has no spin; in r²SCAN the moments were started parallel, and some may have turned over; no other start was tried, though another order may lie lower, and the real crystal may be antiferromagnetic or nonmagnetic"]}, "run_times": ["structure search with the learned potential PET-MAD, 5 runs (138 to 254 atoms): 715 to 1,539 s each on 16 vCPUs (AMD EPYC).", "r²SCAN relaxation in our DFT code, 4 runs (138 to 254 atoms): 974 to 3,779 s each on 16 vCPUs (Intel Xeon).", "r²SCAN single point in our DFT code (162 atoms): 4,089 s on 60 vCPUs (AMD EPYC).", "r²SCAN single point in our DFT code, 2 runs (163 to 254 atoms): 575 to 967 s each on 60 vCPUs (AMD EPYC, Intel Xeon).", "r²SCAN single point in our DFT code (138 atoms): 721 s on 16 vCPUs (Intel Xeon).", "r²SCAN relaxation of the bulk contact, strained and unstrained, in our DFT code, 4 runs (1 atoms): 18 to 191 s each on 4 vCPUs (AMD EPYC, Intel Xeon)."]}